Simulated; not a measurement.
{"formula": "KNbS2", "space_group": "P6_3/mmc", "property": "spin–orbit splittings at the band edges", "method": {"name": "r²SCAN with spin–orbit coupling", "program": "dft", "known_error": "In our tests on 11 semiconductors with no atom heavier than tellurium, r²SCAN's split-off energies were typically 5% under the measured ones (in Carrier and Wei, arXiv:cond-mat/0403409), while its gaps are usually too narrow, and its spin splittings have had only one test against measurement (Sakano et al., arXiv:1205.3005)."}, "notes": ["The bands, and so the gap, were made self-consistent with spin–orbit coupling, with no atom moved.", "The crystal has an inversion, which with time reversal keeps every level twofold, so no band's spins are split.", "Coordinates of k are in the reciprocal axes of the conventional cell."], "values": {"r²SCAN_gap_without_the_coupling_eV": 0.99, "r²SCAN_gap_with_the_coupling_eV": 0.98, "valence_top_at": "Γ", "conduction_bottom_at": "near k = (0.13, 0.13, 0)", "valence_spin_splitting_meV": 0, "valence_spin_splitting_coefficient_α_eV_Å": 0, "conduction_spin_splitting_meV": 0, "conduction_spin_splitting_coefficient_α_eV_Å": 0}, "structure": {"cell": {"a": 3.463, "c": 15.542}, "sites": [["K", "2a", 0, 0, 0], ["Nb", "2b", 0, 0, 0.25], ["S", "4f", "1/3", "2/3", 0.1512]], "relaxed_in": "r²SCAN", "starting_structure": "a calculated one from the Materials Project"}, "ground_state": {"method": "r²SCAN", "program": "dft", "energy_above_hull_meV_per_atom": 0, "magnetic_order": "none"}, "notes_on_the_results": {"notes": ["Without the coupling, neither edge is a threefold level that lies clear of the other bands, so no split-off energy is given.", "The remaining notes are on the crystal's structure and ground state.", "At its size, the gap in r²SCAN is typically 20 to 40% too narrow, by our tests, and can be under half the real one."]}, "run_times": {"this_property": ["r²SCAN+SOC single point with band energies (8 atoms, 98 k-points, with a search for the band edges over many further k-points): 6 s on 16 vCPUs (AMD EPYC)."]}}